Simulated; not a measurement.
{"formula": "Na4SrSi3O9", "space_group": "R32", "property": "elastic stiffness", "method": {"name": "r²SCAN, from the stresses under small strains with the atoms relaxed, at 0 K", "program": "dft", "known_error": "In our tests of r²SCAN on semiconductors and insulators without moments, the bulk modulus was typically 6% from the measured one (167 crystals), and the shear modulus 4%, mostly too high (57)."}, "notes": ["The remaining notes are on the crystal's structure and ground state.", "The gap in r²SCAN is typically 20 to 30% too narrow, by our tests."], "caution": "Some of these results are doubtful; see the notes after them.", "values": {"bulk_modulus_GPa": null, "shear_modulus_GPa": null, "young_modulus_GPa": null, "poisson_ratio": null, "elastically_stable": null, "elastic_constants_GPa": null, "density_g_per_cm3": 3.08}, "structure": {"cell": {"a": 10.779, "c": 6.557}, "sites": [["Na", "3a", 0, 0, 0], ["Na", "9e", 0.4802, 0, 0.5], ["Sr", "3b", 0, 0, 0.5], ["Si", "9d", 0.5339, 0, 0], ["O", "9e", 0.7404, 0, 0.5], ["O", "18f", 0.0634, 0.2022, 0.2309]], "relaxed_in": "r²SCAN", "starting_structure": "a calculated one from the Materials Project"}, "ground_state": {"method": "r²SCAN", "program": "dft", "energy_above_hull_meV_per_atom": 36, "magnetic_order": "none"}, "notes_on_the_results": {"notes": ["A strain of about 1% moves atoms by up to 0.19 Å, too far for the stresses to be taken as linear in it, so there are no reliable elastic constants. The crystal is very soft along that motion, or unstable. Atoms of the site O1, counting that element's sites in the structure's order, move furthest, one of them roughly along [110], under the strain ε₃ = −1%, ε₄ = −0.8%, ε₅ = +1.3% (x along a and y in the plane of a and b).", "A linear fit to the stresses all the same gives, in GPa, C₁₁ = 101, C₁₂ = 59.6, C₁₃ = 42.7, C₃₃ = 100, C₄₄ = 21.9, C₁₄ = 25.6 (atoms relaxed under strains of about 1%, x along a and y in the plane of a and b). By those the crystal would be mechanically unstable. These numbers may be far off, and don't count as results."]}, "run_times": {"this_property": ["r²SCAN relaxation in a fixed cell for the elastic constants, 4 runs (17 atoms, 5×5×5 k-mesh): from 31 s (8 steps) to 49 s (11 steps) on 16 vCPUs (AMD EPYC), summing to 2.6 min."]}}